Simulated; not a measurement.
{"formula": "BaCuSi2O6", "space_group": "I4/mmm", "property": "orbital make-up of the electronic states", "method": {"name": "r²SCAN, with Löwdin's projections of the states", "program": "our DFT code", "known_error": "In our tests on 61 crystals, our DFT code and VASP agreed within 0.05 eV on a centre and 1 point on a share nine times in ten, but another choice of orbitals often changes a share by 10 to 60% of itself, and typically moves a centre by 0.1 eV, or by 0.3 for an early metal's d and 0.7 for a metal's p."}, "notes": ["Our DFT code projects the states on free atoms' orbitals, made orthogonal by Löwdin's method, and our own script averages over energy, so counts and shares are approximate.", "A shell's centre is the mean energy of the middle 80% of its filled states, over all its element's atoms, and its marks are the means around their 10% and 90% points. Its count includes its share of the bonds, so a formally empty shell has one too.", "What a shell has below the lowest energy that is counted, as in the 2s bands of N, O and F, is left out, so its count can be short.", "Energies are from the valence-band top, and states are counted down to −12 eV, or −17 for Ba 5p. A shell may have gaps between its marks, so its centre is a mean and needn't be a level. Weight in a distant band can pull a mark far out, and the centre too.", "The shares of the highest filled and the lowest empty state are means over any states that are degenerate with them. Those within 0.3 eV can differ, since a flatter band nearby can outweigh that state.", "The rest of the states lies in shells that aren't named, such as most elements' outer s, or in no orbital, as between the atoms. Most metals' empty p shells aren't projected on, so their neighbours' counts and shares take in part of that weight.", "The empty d shell of Ba is projected on for the shares, and not for the counts.", "The d shell of Ba is wide enough to take in part of the neighbours' states, so its weight in the filled states can be too high.", "These states are calculated without spin–orbit coupling, which would split Ba 5p.", "The remaining notes are on the crystal's structure and ground state.", "r²SCAN can choose the wrong magnetic order, or give one to a crystal that really has none."], "caution": "The crystal's structure or ground state is in some doubt; see the notes after the results.", "values": {"filled_shells": {"Ba 5p": {"electrons_per_atom": 5.9, "centre_eV": -11.35, "lower_mark_eV": -11.5, "upper_mark_eV": -10.9}, "Cu 3d": {"electrons_per_atom": 9.2, "centre_eV": -2.25, "lower_mark_eV": -4.8, "upper_mark_eV": -0.9}, "Si 3p": {"electrons_per_atom": 0.9, "centre_eV": -5.54, "lower_mark_eV": -8.7, "upper_mark_eV": -2.4}, "O 2p": {"electrons_per_atom": 5.2, "centre_eV": -3.61, "lower_mark_eV": -7.1, "upper_mark_eV": -1.3}}, "shares_within_0.3_eV_of_the_valence_band_top_percent": {"O 2p": 57, "Cu 3d": 35, "Si 3p": 2, "Ba 5d": 1, "the rest": 5}, "shares_within_0.3_eV_of_the_conduction_band_bottom_percent": {"Cu 3d": 60, "O 2p": 31, "Si 3p": 2, "Ba 5d": 1, "the rest": 6}, "shares_of_the_highest_filled_state_percent": {"O 2p": 59, "Cu 3d": 34, "Si 3p": 1, "Ba 5d": 1, "the rest": 5}, "shares_of_the_lowest_empty_state_percent": {"Cu 3d": 62, "O 2p": 29, "Si 3p": 3, "the rest": 6}}, "structure": {"cell": {"a": 7.117, "c": 10.969}, "sites": [["Ba", "4d", 0, 0.5, 0.25], ["Cu", "4e", 0, 0, 0.3762], ["Si", "8h", 0.2264, 0.2264, 0], ["O", "8i", 0.265, 0, 0], ["O", "16m", 0.1915, 0.1915, 0.3743]], "relaxed_in": "r²SCAN", "starting_structure": "a calculated one from the Materials Project"}, "ground_state": {"method": "r²SCAN", "program": "our DFT code", "energy_above_hull_meV_per_atom": 7, "magnetic_order": "antiferromagnetic"}, "notes_on_the_results": {"notes": ["The highest energy at which Ba 5p holds most of the states is −11.20 eV, and the next band begins 1.35 eV above that.", "The remaining notes are on the crystal's structure and ground state.", "The crystal lies 7 meV per atom above another structure of this formula, a measured one (COD 2102629) in space group I4_1/acd.", "Without a U, the gap in r²SCAN of a compound with moments on an open d shell can be several times too narrow."]}, "run_times": {"this_property": ["Our DFT code, r²SCAN single point with density of states, 2 runs (20 atoms, 5×5×5 k-mesh, 10×10×10 k-mesh for the density of states, spin-polarised): 1.9 to 2.0 min each on 16 vCPUs (AMD EPYC).", "Of these, the runs added for the analysis of the shells used 32 vCPU-minutes.", "Of these, the runs added for the analysis of the band edges used 30 vCPU-minutes."]}}